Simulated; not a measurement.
{"formula": "BaCaGeO4", "space_group": "P2_1/m", "property": "effective masses", "method": {"name": "r²SCAN without spin–orbit coupling or phonons, as the bare bands' conductivity masses, averaged over each edge's carriers at 300 K", "program": "The DFT code and BoltzTraP2 26.3.1", "known_error": "We have no test on bands as narrow as its holes', whose masses depend strongly on the functional, and whose real carriers often hop as small polarons, while in our tests the electrons' masses of 12 semiconductors were 8% off HSE06's."}, "notes": ["A carrier's mass is the harmonic mean over directions.", "The distance to the next band is the least at one k-point, among the states within 0.1 eV of the edge.", "Values are capped at 50 mₑ. A heavier mass is only rough, and the interpolation's noise can make it far too light.", "The remaining notes are on the crystal's structure and ground state.", "The gap in r²SCAN is typically 20 to 30% too narrow, by our tests."], "structure": {"cell": {"a": 5.714, "b": 5.837, "c": 7.109, "beta": 108.07}, "sites": [["Ba", "2e", 0.2133, 0.25, 0.4312], ["Ca", "2e", 0.3042, 0.25, 0.9625], ["Ge", "2e", 0.7536, 0.25, 0.8271], ["O", "2e", 0.9375, 0.25, 0.6685], ["O", "2e", 0.9496, 0.25, 0.0695], ["O", "4f", 0.456, 0.5179, 0.2171]], "relaxed_in": "r²SCAN", "starting_structure": "a calculated one from the Alexandria database"}, "values": {"electron_mass_mₑ": 0.48, "electron_masses_by_direction_mₑ": {"along b": 0.43, "at 7° from [101]": 0.5, "at 20° from [10−1]": 0.52}, "electron_density_of_states_mass_mₑ": 0.47, "effective_density_of_conduction_states_at_300_K_per_cm3": 8.2e+18, "conduction_bottom_at": "Γ", "distance_to_the_next_conduction_band_eV": 1.4, "hole_mass_mₑ": 3.0, "hole_masses_by_direction_mₑ": {"along b": 1.1, "at 10° from [101]": 22, "at 3° from [10−1]": "over 50"}, "hole_density_of_states_mass_mₑ": 7.0, "effective_density_of_valence_states_at_300_K_per_cm3": 4.6e+20, "valence_top_at": "Γ", "distance_to_the_next_valence_band_eV": 0.23}, "ground_state": {"method": "r²SCAN", "program": "dft", "energy_above_hull_meV_per_atom": 64, "magnetic_order": "none"}, "notes_on_the_results": {"notes": ["Holes, whose edge lies at Γ: 1.07 mₑ along b, 22.5 at 10° from [101] and 95 at 3° from [10−1], with a harmonic mean of 3.03. Their density-of-states mass, with all bands and valleys, is 6.95 mₑ. At the edge's own wavevector, the next band lies 0.43 eV lower. Among the states within 0.1 eV of the edge, that vertical distance falls to about 0.23 eV."]}, "run_times": {"this_property": ["r²SCAN single point with band energies, 5 runs (14 atoms, 48 k-points): from 10 s (bands at 78 k-points) to 17 s (bands at 247 k-points) on 16 vCPUs (AMD EPYC), summing to 66 s.", "BoltzTraP2, band interpolation and Boltzmann transport (14 atoms, 4 bands, 538 irreducible k-points): 7 s on 4 vCPUs (AMD EPYC).", "Together these used 18 vCPU-minutes."]}}